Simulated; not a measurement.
{"formula": "Li2TiSiO5", "space_group": "P4/nmm", "property": "refractive index and optical absorption", "method": {"name": "r²SCAN by independent particles, moved to HSE06's gap, without excitons, local fields, phonons or spin–orbit coupling", "program": "dft", "known_error": "In our tests on 54 crystals with direct gaps over 1.2 eV, it missed the refractive index measured below the gap by 3% on average, while Abbe numbers were about a quarter too high, and absorption near the edge was often only half the measured."}, "notes": ["The onsets share the error of HSE06's gap. In our tests on 35 oxides of early transition metals to which it gave over 4 eV, HSE06's gap was always wider than the measured one, mostly an edge of absorption, by 1.0 eV on average.", "The remaining notes are on the crystal's structure and ground state.", "In a wide-gap oxide of Ti, V, Nb, Ta, Mo or W, the gap in r²SCAN is typically 0 to 15% below the measured edge of absorption, by our tests."], "values": {"refractive_index_at_long_wavelengths": 1.8, "electronic_permittivity": 3.24, "refractive_index_at_589_nm": 1.83, "refractive_index_at_589_nm_by_polarisation": {"across c": 1.8, "along c": 1.89}, "birefringence_at_long_wavelengths": 0.086, "birefringence_at_589_nm": 0.09, "abbe_number": 44, "onset_of_direct_absorption_at_1_per_μm_eV": 5.76, "onset_above_band_gap_eV": 0.51, "onset_of_direct_absorption_at_10_per_μm_eV": 6.08, "direct_absorption_at_589_nm_per_μm": 0, "efficiency_of_an_ideal_solar_cell_0.5_μm_thick_by_direct_absorption_percent": 0.0}, "structure": {"origin_choice": 2, "cell": {"a": 6.426, "c": 4.394}, "sites": [["Li", "4d", 0, 0, 0], ["Ti", "2c", 0.25, 0.25, 0.4035], ["Si", "2b", 0.75, 0.25, 0.5], ["O", "2c", 0.25, 0.25, 0.792], ["O", "8i", 0.25, 0.5449, 0.2824]], "relaxed_in": "r²SCAN", "starting_structure": "a calculated one from the Materials Project"}, "ground_state": {"method": "r²SCAN", "program": "dft", "energy_above_hull_meV_per_atom": 0, "magnetic_order": "none"}, "notes_on_the_results": {"notes": ["Every transition is moved up by 1.47 eV, which makes the least direct gap 5.59 eV, as in HSE06. The band gap in HSE06 is 5.25 eV, and without phonons nothing is absorbed between the two.", "The transition across r²SCAN's least direct gap, at Γ, is forbidden or nearly so: its Kane energy 2|p|²/m is under 0.01 eV. The first transition at that point whose mean Kane energy is 1 eV or more lies 1.52 eV higher.", "Some polarisation reaches 1 per μm at 5.74 eV, and at 6.28 eV all of them do, a spread of 0.54 eV. By axis, it is first reached at 5.74 eV across c and 6.28 eV along c.", "Up to 13 eV, the mean ε₂, smoothed, has 7 peaks, of which the lowest in energy and the most prominent are 1.5 at 6.5 eV, 4.9 at 8.5 eV, 4.3 at 9.2 eV and 3.0 at 12.7 eV."]}, "run_times": {"this_property": ["HSE06 single point with band energies (18 atoms, 45 k-points, bands at 7 k-points): 16 s on 16 vCPUs (AMD EPYC).", "r²SCAN single point with independent-particle optics, 2 runs (18 atoms, 90 k-points): 9 s (1 k-point for the optics, 38 empty bands) and 1.8 min (55 empty bands) on 4 vCPUs (AMD EPYC).", "Together these used 12 vCPU-minutes."]}}